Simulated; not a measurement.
{"formula": "Ta2Ir2SnGe", "space_group": "Pm", "property": "spin–orbit splittings at the band edges", "method": {"name": "r²SCAN with spin–orbit coupling", "program": "dft", "known_error": "In our tests on 11 semiconductors with no atom heavier than tellurium, r²SCAN's split-off energies were typically 5% under the measured ones (in Carrier and Wei, arXiv:cond-mat/0403409), while its gaps are usually too narrow, and its spin splittings have had only one test against measurement (Sakano et al., arXiv:1205.3005)."}, "notes": ["The bands, and so the gap, were made self-consistent with spin–orbit coupling, with no atom moved.", "Coordinates of k are in the reciprocal axes of the conventional cell.", "The remaining notes are on the crystal's structure and ground state.", "In an intermetallic compound, boride, carbide or silicide of a transition metal, the gap in r²SCAN can be too wide as well as too narrow."], "structure": {"cell": {"a": 10.549, "b": 4.305, "c": 10.559, "beta": 109.48}, "sites": [["Ta", "1a", 0, 0, 0], ["Ta", "1a", 0.2444, 0, 0.7519], ["Ta", "1a", 0.4943, 0, 0.4901], ["Ta", "1a", 0.7496, 0, 0.2475], ["Ta", "1b", 0.1217, 0.5, 0.367], ["Ta", "1b", 0.3703, 0.5, 0.1227], ["Ta", "1b", 0.6263, 0.5, 0.8763], ["Ta", "1b", 0.8696, 0.5, 0.6219], ["Ir", "1a", 0.2437, 0, 0.9993], ["Ir", "1a", 0.4975, 0, 0.7479], ["Ir", "1a", 0.7407, 0, 0.4913], ["Ir", "1a", 0.9994, 0, 0.2437], ["Ir", "1b", 0.12, 0.5, 0.6289], ["Ir", "1b", 0.3699, 0.5, 0.3648], ["Ir", "1b", 0.6289, 0.5, 0.128], ["Ir", "1b", 0.8779, 0.5, 0.878], ["Sn", "1a", 0.4977, 0, 0.9995], ["Sn", "1a", 0.7479, 0, 0.7471], ["Sn", "1a", 0.9969, 0, 0.4966], ["Sn", "1b", 0.3704, 0.5, 0.6206], ["Ge", "1a", 0.2468, 0, 0.2459], ["Ge", "1b", 0.1217, 0.5, 0.8748], ["Ge", "1b", 0.6213, 0.5, 0.3702], ["Ge", "1b", 0.8742, 0.5, 0.123]], "relaxed_in": "r²SCAN", "starting_structure": "a calculated one from the Open Quantum Materials Database"}, "values": {"r²SCAN_gap_without_the_coupling_eV": 1.11, "r²SCAN_gap_with_the_coupling_eV": 1.08, "valence_top_at": "near k = (0.46, 0, −0.42)", "conduction_bottom_at": "zone-boundary point k = (0, 0.5, 0)", "valence_spin_splitting_meV": 29, "valence_spin_splitting_coefficient_α_eV_Å": 0.3, "conduction_spin_splitting_meV": 0, "conduction_spin_splitting_coefficient_α_eV_Å": "under 0.05"}, "ground_state": {"method": "r²SCAN", "program": "dft", "energy_above_hull_meV_per_atom": 17, "magnetic_order": "none"}, "notes_on_the_results": {"notes": ["Without the coupling, the valence edge at the zone-boundary point k = (0.5, 0.5, −0.5) has three levels within 79 meV. With it, the second pair of levels there lies 51 meV lower than the first, and the third 138 meV lower. The closest fit to one threefold level has a split-off energy of 97 meV. That doesn't count as a value, since without the coupling another level lies only 12 meV beyond them, and may be among those pairs.", "Without the coupling, the conduction edge isn't a threefold level that lies clear of the other bands, so it gets no split-off energy.", "Spins at the valence edge: the band's two branches lie 29 meV apart. The edge lies 0.050 Å⁻¹ from the zone-boundary point k = (0.5, 0, −0.5), where time reversal makes them meet, and 6.5 meV higher than the band there. Near that point they part by 2αk, with a linear coefficient α of 0.30 eV Å along [2 0 −3] and next to nothing across it. The spins keep mostly to one axis, along [2 0 −3]. Their component along it makes up 97% of their squared length, with each direction of k weighted by its splitting squared. Rashba's pattern makes up 66% of the spins' squared length, with the same weights.", "Spins at the conduction edge: the band's two branches lie within 1 meV of each other. Near the zone-boundary point k = (0, 0.5, 0) they have no splitting that is linear in k, or one with a coefficient under 0.05 eV Å. The fit gives about 0.036, which is too small to be resolved here."]}, "run_times": {"this_property": ["r²SCAN+SOC single point with band energies (24 atoms, 24 k-points, with a search for the band edges over many further k-points): 8.8 min on 16 vCPUs (Intel Xeon)."]}}